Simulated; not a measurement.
{"formula": "Ba3Zr2MoO9", "space_group": "C2/m", "property": "lattice thermal conductivity", "of": {"temperature_K": 300}, "method": {"name": "the phonons' Boltzmann equation with three-phonon, four-phonon and isotope scattering but none by spins, and wave-like tunnelling between branches, on forces from r²SCAN+U", "program": "The DFT code, phono3py 4.13 and FourPhonon 1.3, with our own scripts for the force constants", "known_error": "Our test against measurement left out runs that failed such a check."}, "notes": ["The crystal is taken as perfectly ordered, and any mixing of its elements on one kind of site, as in a solid solution, would usually lower the conductivity, and greatly if their masses differ widely.", "The forces are those of the antiferromagnetic state that was calculated, at 0 K. Heat that the spins carry is left out, and so is their scattering of phonons. That scattering would lower the lattice's part, above all where the spins are disordered. In our test at 300 K, MnF₂, MnO and MnTe, and NiO and Fe₂O₃ with a U, came out at 0.7 to 1.4 times their measured conductivities, but Cr₂O₃ at 3.4 times.", "An element's sites are numbered in the order in which the structure lists them.", "Wavevectors q are in the reciprocal axes of the conventional cell.", "The remaining notes are on the crystal's structure and ground state.", "The gap in r²SCAN+U may be too narrow, but a U on Mo or W can also open a gap in a crystal that is really a metal.", "r²SCAN+U can choose the wrong magnetic order, or give one to a crystal that really has none.", "With a U, an order of the d orbitals can distort a crystal far more than it really does."], "caution": "Some of these results are doubtful; see the notes after them.", "structure": {"cell": {"a": 10.247, "b": 5.866, "c": 7.218, "beta": 90.68}, "sites": [["Ba", "2a", 0, 0, 0], ["Ba", "4i", 0.3328, 0, 0.6645], ["Zr", "4i", 0.3329, 0, 0.1695], ["Mo", "2c", 0, 0, 0.5], ["O", "2b", 0, 0.5, 0], ["O", "4e", 0.25, 0.25, 0], ["O", "4i", 0.169, 0, 0.3353], ["O", "8j", 0.0794, 0.2444, 0.6632]], "relaxed_in": "r²SCAN+U (U = 2.7 eV on Mo)", "starting_structure": "a calculated one from the Alexandria database"}, "values": {"conductivity_W_per_m_K": null}, "ground_state": {"method": "r²SCAN+U", "program": "dft", "energy_above_hull_meV_per_atom": 1, "magnetic_order": "antiferromagnetic"}, "notes_on_the_results": {"notes": ["Those differ slightly, which adds to the error of any difference between the runs, and can by itself fail a check.", "The conductivity isn't settled, since the fitted force constants miss the harmonic forces by 6.2%, where the limit is 5%. That is a failure of the fit, which in a magnet or a metal can come of the electrons changing their state as the atoms move.", "The fitted force constants miss the cubic forces by 38.8%, where the limit is 25%. That is a failure of the fit, which in a magnet or a metal can come of the electrons changing their state as the atoms move. The solution itself came to 5.52 W/(m K), as a mean over directions. That and the figures below may be far off, and count as no values. The force constants were fitted to the forces in 48 randomly displaced supercells, with Born charges found by perturbation theory with PBEsol+U, on the crystal as relaxed in that, with a U of 4.38 eV on Mo.", "By direction, the solution came to 5.36 W/(m K) along a, 5.78 along b and 5.40 along c, and its principal values are 4.95, 5.78 and 5.82. The lowest lies 43° from a.", "The heat capacity is 2.38 MJ/(m³ K). In displacements as large as classical thermal motion's, the cubic forces are 16% of the harmonic ones. The strongest bonds set that figure, which says little of a loosely held atom. Over all the modes, most of which carry little heat, the phonons' widths are on average 2.2% of their frequencies. Four-phonon collisions make 6% of the scattering of those that carry the heat.", "Half of the heat is carried by phonons below 86 cm⁻¹, and nine tenths below 252, in a spectrum that reaches 797. Half is carried by free paths of over 8.5 nm, in modes that hold 2.4% of the heat capacity. Half is carried by phonons that are faster than 3.0 km/s, and half by those that live longer than 4.6 ps. These medians follow whichever modes still carry the heat, so more scattering can raise them.", "By frequency, in steps of 50 cm⁻¹ from zero, the shares of the heat are 27, 27, 16, 14, 7, 4 and 3%, with 3% above 350. By branch, counted from the lowest at each wavevector, the first 6 carry 15, 14, 21, 1, 1 and 1%, and the other 39 together 47%.", "These are the 8 modes with the largest shares of the heat on this mesh of 490 wavevectors, each with its number of equivalent wavevectors, its frequency, speed and lifetime, and their joint share: branch 3 at q = (0, 0, 1/7), ×2, 43 cm⁻¹, 6.2 km/s, 48 ps, 5.0%; branch 3 at q = (1/5, 0, 0), ×2, 42 cm⁻¹, 6.1 km/s, 34 ps, 3.4%; branch 3 at q = (0, 1/7, 0), ×2, 54 cm⁻¹, 6.1 km/s, 22 ps, 2.9%; branch 3 at q = (1/5, 1/7, 0), ×4, 66 cm⁻¹, 5.5 km/s, 13 ps, 2.1%; branch 3 at q = (0, 1/7, 1/7), ×4, 66 cm⁻¹, 5.3 km/s, 12 ps, 1.8%; branch 1 at q = (0, 1/7, 0), ×2, 28 cm⁻¹, 3.4 km/s, 41 ps, 1.6%; branch 2 at q = (0, 1/7, 1/7), ×4, 38 cm⁻¹, 3.3 km/s, 24 ps, 1.4%; branch 3 at q = (1/5, 0, 1/7), ×2, 60 cm⁻¹, 5.8 km/s, 17 ps, 1.4%. The modes nearest Γ also stand for the longer waves that the mesh misses, so their shares, and those of the lowest frequencies, depend on the mesh.", "It would be 6% higher without four-phonon scattering, 1% higher with one isotope of each element, and 1% lower by relaxation times, which treat every collision as resisting the flow. Tunnelling between modes gives 12% of it, or 0.67 W/(m K), which is left out of the shares of the heat above. Our own correction for the longest sound waves, which phono3py's mesh samples poorly, gives 11% of the conductivity. In grains of 100 nm, whose walls scatter every phonon, it is 4.29 W/(m K), or 78% as much. That includes 0.67 W/(m K) of tunnelling, which was calculated again with the walls' scattering added to the modes' widths. Of the heat in those grains, tunnelling aside, half is carried below 135 cm⁻¹ and nine tenths below 284, and the lowest three branches carry 35%. With tunnelling, the conductivity within such a grain is 4.18 W/(m K) along a, 4.56 along b and 4.11 along c. Tunnelling isn't calculated again for the mean values without four-phonon scattering and with one isotope of each element, but is held at 0.67 W/(m K).", "By the fitted force constants, the lowest optical mode at Γ is 92 cm⁻¹, moving the atoms mostly along c, with 95% of its kinetic energy on Ba (66% on Ba1 and 29% on Ba2); and the lowest mode of the waves that double the cell, at q = (0, 0, 1/2), is 60 cm⁻¹, moving the atoms mostly along a, with 63% of its kinetic energy on Ba (37% on Ba1 and 26% on Ba2), 21% on O (10% on O2) and 16% on Zr. A mode can be low because its atoms are heavy, so these shares needn't show which atom is held most loosely.", "A separate calculation of its harmonic spectrum, by frozen waves, found no imaginary mode at its own wavevectors.", "The remaining notes are on the crystal's structure and ground state.", "The crystal's relaxation began in space group P-3m1 with 15 atoms in the primitive cell, and didn't keep that symmetry."]}, "run_times": {"this_property": ["Drawing of randomly displaced supercells: 2 s on 4 vCPUs (AMD EPYC).", "r²SCAN+U single point, 51 runs (spin-polarised): from 45 s (120 atoms, 4 k-points) to 9.7 min (150 atoms, 4 k-points) on 16 vCPUs, summing to 2.7 h.", "r²SCAN+U single point (150 atoms, 6 k-points, spin-polarised): 50 min on 16 vCPUs (AMD EPYC).", "PBEsol+U single point, 2 runs (30 atoms, 24 k-points, spin-polarised): 33 to 38 s each on 4 vCPUs (AMD EPYC).", "PBEsol+U single point, 2 runs (30 atoms, spin-polarised): 18 s (108 k-points) and 24 s (128 k-points) on 16 vCPUs (AMD EPYC).", "PBEsol+U search for the lowest filling of the orbitals (30 atoms, 9 k-points, spin-polarised, light settings): 1.8 min on 4 vCPUs (AMD EPYC).", "PBEsol+U relaxation, 2 runs (30 atoms, spin-polarised): 12 s (45 k-points, 2 steps) and 26 s (24 k-points, 7 steps) on 16 vCPUs (AMD EPYC).", "PBEsol+U single point with band energies, 3 runs (30 atoms, 108 k-points, spin-polarised): from 26 s (bands at 20 k-points) to 47 s (bands at 102 k-points) on 16 vCPUs (AMD EPYC), summing to 1.7 min.", "PBEsol+U DFPT permittivity and Born charges with their ground state (30 atoms, 60 k-points, further k-points of its own for the field's response, spin-polarised): 3.5 min on 16 vCPUs (AMD EPYC).", "phono3py and FourPhonon, phonon Boltzmann transport with three-phonon scattering and randomly sampled four-phonon processes, after a fit of force constants to given forces (15 atoms, 490 three-phonon q-points): 6.6 min on 16 vCPUs (Intel Xeon).", "Together these used 60 vCPU-hours."]}}